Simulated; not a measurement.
{"formula": "SrCaTeSe", "space_group": "R3m", "property": "point defect", "of": {"defect": "Ca vacancy"}, "method": {"name": "r²SCAN+rVV10 supercell at one k-point, searched from several starting structures in PBEsol, corrected for its size, and set against HSE06's band edges", "program": "VASP 6.6.1, with our DFT code for the band edges and the permittivity, and pydefect 0.10.1 for the correction", "known_error": "This sort of defect wasn't checked systematically, but donors' levels deeper than 0.1 eV were 0.4 eV from measured ones on average, and anion vacancies' 0.6 eV, and localised holes were up to 0.8 eV too deep; formation energies were 0.5 eV off for Schottky and Frenkel pairs, nearly all in halides, and a like calculation of neutral oxygen vacancies was 0.8 eV off."}, "notes": ["Charges from +2 to −2 were calculated, in a supercell of 48 atoms whose images lie 11.8 Å apart. There, at one mean-value k-point, away from Γ, VASP relaxed 32 defect structures with PBEsol, and then, with r²SCAN+rVV10, the best at each charge that the defect held. A relaxation stops, often at its first step in the second functional, once it is predicted to gain under 4 meV more in the first or 8 meV in the second, and that gain is counted. One that runs out of steps may have up to 50 meV left. The size correction (after Kumagai and Oba) uses a static permittivity of 10.8 to 10.9 by axis.", "At a charge of 0 or above, the vacancy's holes can bond the anions around it in many ways. So further starting structures brought those anions together, or moved one towards the empty site. The most promising new structures, if any, were also relaxed in r²SCAN+rVV10, and count where it finds them clearly lower. A still lower one isn't ruled out.", "The remaining notes are on the crystal's structure and ground state.", "The gap in r²SCAN+rVV10 is typically 20 to 30% too narrow, by our tests.", "With spin–orbit coupling a gap in r²SCAN+rVV10 is usually too narrow, so it needn't be nearer the real one than the gap without."], "caution": "Some of these results are doubtful; see the notes after them.", "structure": {"cell": {"a": 4.442, "c": 21.86}, "sites": [["Sr", "3a", 0, 0, 0], ["Ca", "3a", 0, 0, 0.4895], ["Te", "3a", 0, 0, 0.2401], ["Se", "3a", 0, 0, 0.7486]], "relaxed_in": "r²SCAN+rVV10", "starting_structure": "a calculated one from the Alexandria database"}, "values": {"host_band_gap_eV": 2.41, "stable_charges": null, "transition_levels": [{"charges": "0/-1", "above_valence_band_eV": null, "below_conduction_band_eV": null}, {"charges": "-1/-2", "above_valence_band_eV": 0.81, "below_conduction_band_eV": 1.61, "kind": "hole localised at the defect"}], "formation_energy_with_fermi_level_at_valence_band_top_eV": {"+2": 1.66, "0": null, "-1": 2.53, "-2": 3.34}, "formation_energy_with_fermi_level_in_mid_gap_eV": 0.93, "growth_for_these_energies": {"favours_the_defect": "most", "chemical_potentials_from_elements_at_0_K_eV": {"Ca": -3.98}, "in_equilibrium_with": ["the phases into which the crystal would decompose, in its place", "elemental Te", "solid CaSe from the Materials Project", "solid SrTe from the Materials Project", "solid SrSe from the Materials Project"]}, "opposite_growth": {"chemical_potentials_from_elements_at_0_K_eV": {"Ca": 0.0}, "in_equilibrium_with": ["the phases into which the crystal would decompose, in its place", "elemental Ca"], "adds_to_formation_energy_eV": 3.98}, "unpaired_electrons": {"-1": 1, "-2": 0}, "capture_of_a_carrier": {"charge_before": -1, "captures": "electron", "zero_phonon_line_eV": 1.61, "relaxation_energy_eV": 0.37, "mean_phonon_energy_meV": 18, "huang_rhys_factor": 20.2, "classical_barrier_to_nonradiative_capture_eV": 1.03, "emission_peak_if_radiative_eV": 1.24, "emission_width_at_300_K_eV": 0.33}}, "ground_state": {"method": "r²SCAN+rVV10", "program": "our DFT code", "energy_above_hull_meV_per_atom": 42, "magnetic_order": "none"}, "notes_on_the_results": {"notes": ["Aligned by the mean electrostatic potential, HSE06's valence-band top lies 0.25 eV below r²SCAN+rVV10's, and its conduction-band bottom 0.17 eV above r²SCAN+rVV10's, whose gap is 1.98 eV with the supercell's settings. These values leave out spin–orbit coupling, which narrows the ground state's gap by 0.24 eV. Unless it is said below, a deep level stays put while those edges move, so its depth changes by that edge's shift.", "The level (0/−1) isn't given: a further hole may well be held like the one before it, but this method can't show how deeply. At the level (−1/−2) the hole is localised on a single Te (one with 2 Ca and 3 Sr neighbours). Its energy is taken from the orbital that it empties, in the distorted cell with that orbital filled, since r²SCAN would spread it out, and moves with the valence-band top from r²SCAN to HSE06.", "At a charge of −2, its 3 nearest Se (at first 3.04 Å away) move about 0.15 Å outwards, and its 3 nearest Te (at first 3.15 Å away) move about 0.05 Å outwards. At a charge of +2, one Te atom nearby moves 2.6 Å, into the empty site, and then has 2 Te at 2.92 Å and 2 Se at 3.14 Å. At a charge of −1 the defect has the localised hole. 53% of its orbital is on one Te, with 19% in all on two more Te, up to 4.3 Å away. The first Te's 2 bonds to Ca, of 3.12 Å, lengthen by 0.09 Å, and its 3 bonds to Sr, of 3.23 Å, lengthen by between 0.09 and 0.21 Å.", "These energies put the crystal 42 meV per atom above its competing phases of other formulas, so it is taken as level with them, which narrows the chemical potentials' range or fixes them.", "At a charge of −1 the defect can capture an electron from the conduction-band bottom, which frees 1.61 eV. The atoms then move, by 3.2 amu^½ Å in mass-weighted distance, and give 0.37 eV to phonons, so the emission peaks at 1.24 eV. Of that relaxation, 0.17 eV is the correction for the cell's size, mostly for the ions' polarisation beyond it. The motion and its forces are only those within the cell. By the forces that set off that motion, the phonons' mean energy is 18 meV, and so the Huang–Rhys factor is 20. That makes the band 0.19 eV wide at half its height in the cold, and 0.33 eV at 300 K. The two states' parabolas cross 1.0 eV up, which is the classical barrier to capture without light. Any error in HSE06's gap passes into these energies. Stiff modes rule the phonons' mean energy, so the Huang–Rhys factor is a lower bound. In our tests in GaN, this method's emission peaks were 0.15 to 0.9 eV too low.", "These further numbers aren't settled. A state at a charge of 0 isn't counted, since this method can't put a further, loosely held hole on the same footing as the trapped first one. If it is counted, then by r²SCAN+rVV10's own states, at +2, +1, 0, −1 and −2, without the trapped one, (+2/−2) lies 0.42 eV above the valence-band top, and the metastable (0/−1) lies 0.49 eV above the valence-band top. A carrier in a wide orbital is counted from its band edge there, and moves with it from r²SCAN to HSE06. The energy of so spread a hole depends on the cell. At its one k-point, the perfect crystal's highest filled level lies 0.21 eV below the valence-band top.", "Whether a charge more positive than 0 is stable isn't known, since that turns on an energy that this method can't give.", "These numbers aren't settled, and are only for information. The charges that came out stable are +2, −1 and −2. With the Fermi level at the valence-band top, the formation energy came out at 2.27 eV at a charge of +1 and 2.46 eV or less at 0. A bound isn't a run's energy, but that of the next charge with a weakly bound carrier added. Counted from the valence-band top, the runs put the level (+2/−1) at 0.29 eV.", "With the Fermi level less than 0.74 eV below the conduction-band bottom its energy is below zero, so it would form until it had pushed the Fermi level back.", "At a charge of +2 it has in effect become Te on Ca's site beside a vacancy of Te. No barrier to that change was calculated, so a plain vacancy may persist, with other levels. Only the nearest neighbours are listed, so longer bonds may be left out. HSE06 often makes so wide a gap too narrow, by a few tenths of an eV or, in the widest, by over 2 eV, so levels may lie further from one edge or both than is given, and one just inside the true gap may be missed. The edges' error also passes into the formation energies of charged states, and of those with a shallow or localised carrier."]}, "run_times": {"this_property": ["Our DFT code, r²SCAN single point, 2 runs (4 atoms): 6 s (108 k-points) and 10 s (338 k-points) on 4 vCPUs (AMD EPYC).", "Our DFT code, r²SCAN single point with band energies, 2 runs (4 atoms, 108 k-points): 8 s (bands at 8 k-points) and 13 s (bands at 69 k-points) on 4 vCPUs (AMD EPYC).", "Our DFT code, HSE06 single point (4 atoms, 108 k-points): 14 s on 16 vCPUs (AMD EPYC).", "Our DFT code, r²SCAN single point with band energies (4 atoms, 196 k-points, bands at 4 k-points): 7 s on 4 vCPUs (AMD EPYC).", "Our DFT code, r²SCAN DFPT Γ-point phonons, permittivity and Born charges with their ground state (4 atoms, 108 k-points, further k-points of its own for the field's response): 47 s on 4 vCPUs (AMD EPYC).", "pydefect, finite-size charge corrections, 34 runs: 1 to 3 s each on 4 vCPUs, summing to 68 s.", "Its runs, timed or not, include those on the perfect crystal, and any on an element, but not those behind its hull of competing phases."]}}